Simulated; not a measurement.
{"formula": "Ba2Au6ZnSn", "space_group": "C2/m", "property": "electric field gradients and quadrupole couplings", "method": {"name": "r²SCAN", "program": "dft", "known_error": "These runs use's own PAW data, which differ from the ground state's."}, "notes": ["The gradients are for atoms at rest. Vzz is the tensor's principal value of largest size. A coupling is the size of eQVzz/h, for the isotope's tabulated quadrupole moment Q (Stone, IAEA, INDC(NDS)-0833, 2021). A site's number counts its element's sites in the structure's order.", "Spin–orbit coupling is left out, which can move the gradients at and beside Au and Sn. In our tests it moved some heavy elements' by next to nothing, and Bi's in Bi₂Se₃ by over half."], "caution": "Some of these results are doubtful; see the notes after them.", "values": {"sites": {"Ba": {"Vzz_1e21_V_per_m2": 2.28, "asymmetry": 0.34, "isotope": "137Ba", "quadrupole_coupling_size_MHz": 13.0, "highest_NQR_line_MHz": 6.61}, "Au1": {"Vzz_1e21_V_per_m2": -20.5, "asymmetry": 0.36, "Vzz_axis": "at 31° to its shortest bond (to Zn)", "isotope": "197Au", "quadrupole_coupling_size_MHz": 271, "highest_NQR_line_MHz": 138}, "Au2": {"Vzz_1e21_V_per_m2": -20.7, "asymmetry": 0.51, "Vzz_axis": "towards a neighbouring Sn", "isotope": "197Au", "quadrupole_coupling_size_MHz": 273, "highest_NQR_line_MHz": 143}, "Zn": {"Vzz_1e21_V_per_m2": -5.56, "asymmetry": 0.8, "isotope": "67Zn", "quadrupole_coupling_size_MHz": 16.4, "highest_NQR_line_MHz": 4.48}, "Sn": {"Vzz_1e21_V_per_m2": -6.94, "asymmetry": 0.89}}}, "structure": {"cell": {"a": 12.604, "b": 6.298, "c": 8.466, "beta": 129.57}, "sites": [["Ba", "4i", 0.2508, 0, 0.6984], ["Au", "4i", 0.2453, 0, 0.119], ["Au", "8j", 0.0275, 0.2388, 0.7819], ["Zn", "2a", 0, 0, 0], ["Sn", "2d", 0, 0.5, 0.5]], "relaxed_in": "r²SCAN", "starting_structure": "a calculated one from the Alexandria database"}, "ground_state": {"method": "r²SCAN", "program": "dft", "energy_above_hull_meV_per_atom": 74, "magnetic_order": "none"}, "notes_on_the_results": {"notes": ["By Löwdin's projections in the DFT code, Au1's d orbitals hold 9.74 electrons, and dxy + dx²−y² − (dxz + dyz)/2 − dz² is +0.06, with z along the axis of Vzz; Au2's d orbitals hold 9.74 electrons, and dxy + dx²−y² − (dxz + dyz)/2 − dz² is +0.06, with z along the axis of Vzz. These counts move charge from anions to cations, so they compare only between sites with like neighbours, and to about 0.03 electron. A positive imbalance makes Vzz more positive, but uneven p orbitals, which aren't counted, often outweigh it.", "The gradient at Au1 and Au2 is less sure than the known error says. Those of linear gold(I) were 11 to 38% too small, and those of square-planar gold(III) up to 1.9 mm/s off, most of all where the measured one is near zero.", "At Ba, Zn and Sn, a coarser mesh of k-points may change the gradient by up to a quarter, or by 0.04 × 10²¹ V/m² where it is small.", "Where the asymmetry is near 1, Vzz's sign and axis say little."]}, "run_times": {"this_property": ["r²SCAN single point with electric field gradients (10 atoms, 1,568 k-points): 54 s on 16 vCPUs (Intel Xeon).", "r²SCAN single point with electric field gradients on a coarser k-mesh as a check (10 atoms, 768 k-points): 2.1 min on 4 vCPUs (Intel Xeon).", "r²SCAN single point (10 atoms, 360 k-points): 24 s on 16 vCPUs (Intel Xeon).", "Together these used 29 vCPU-minutes."]}}